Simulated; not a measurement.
{"formula": "Ca2MnIr3Ga4", "space_group": "P-4m2", "property": "Mössbauer parameters", "of": {"nucleus": "193Ir"}, "method": {"name": "r²SCAN", "program": "dft", "known_error": "These runs use the DFT code's usual PAW data, as the ground state did."}, "notes": ["The hyperfine field rests on the calculated magnetic order, leaves out its orbital and dipolar parts, which can be as large, and isn't given as a value. It has hardly been tested at this nucleus, and may be several times off.", "Spin–orbit coupling is left out, which can move the gradients at and beside Ir. In our tests it moved some heavy elements' by next to nothing, and Bi's in Bi₂Se₃ by over half.", "The gradients are those of the magnetic state, whose order, uneven filling of the orbitals or slight distortion can give a site a gradient or an asymmetry that the structure's symmetry forbids.", "Where the asymmetry is near 1, the signs and Vzz's axis say little.", "A range runs over a site's atoms, which the magnetic state makes differ.", "The remaining notes are on the crystal's structure and ground state.", "r²SCAN can give a metal moments that are too large, or that the real one lacks, and can choose the wrong order."], "caution": "The crystal's structure or ground state is in some doubt; see the notes after the results.", "values": {"sites": {"Ir1": {"isomer_shift_mm_per_s": 0.28, "quadrupole_splitting_mm_per_s": 0.99, "Vzz_1e21_V_per_m2": 5.77, "asymmetry": 0.84, "Vzz_axis": "along c", "contact_hyperfine_field_T": null}, "Ir2": {"isomer_shift_mm_per_s": 1.24, "quadrupole_splitting_mm_per_s": -2.37, "Vzz_1e21_V_per_m2": -15.2, "asymmetry": {"from": 0.13, "to": 0.28}, "Vzz_axis": "along c (towards a neighbouring Ga)", "contact_hyperfine_field_T": null}}, "mean_isomer_shift_mm_per_s": 0.92}, "structure": {"cell": {"a": 4.069, "c": 10.99}, "sites": [["Ca", "2g", 0, 0.5, 0.2585], ["Mn", "1a", 0, 0, 0], ["Ir", "1b", 0.5, 0.5, 0], ["Ir", "2g", 0, 0.5, 0.6343], ["Ga", "1c", 0.5, 0.5, 0.5], ["Ga", "1d", 0, 0, 0.5], ["Ga", "2g", 0, 0.5, 0.8604]], "relaxed_in": "r²SCAN", "starting_structure": "a calculated one from the Alexandria database"}, "ground_state": {"method": "r²SCAN", "program": "dft", "energy_above_hull_meV_per_atom": 59, "magnetic_order": "antiferromagnetic"}, "notes_on_the_results": {"notes": ["The parameters are for atoms at rest. Velocities are for the γ ray of 73 keV. The splitting has the sign of eQVzz, for the ground level's tabulated quadrupole moment Q of +751 mb (Stone, IAEA, INDC(NDS)-0833, 2021). A site's number counts its element's sites in the structure's order.", "At Ir1 the calculation gives a contact hyperfine field of zero.", "At Ir2 the calculation gives a contact hyperfine field of size 0.0 to 0.3 T.", "By Löwdin's projections in the DFT code, Ir1's d orbitals hold 8.14 electrons, and dxy + dx²−y² − (dxz + dyz)/2 − dz² is −0.06, with z along the axis of Vzz; Ir2's d orbitals hold 8.24 electrons, and dxy + dx²−y² − (dxz + dyz)/2 − dz² is +0.11, with z along the axis of Vzz. These counts move charge from anions to cations, so they compare only between sites with like neighbours, and to about 0.03 electron. A positive imbalance makes Vzz more positive, but uneven p orbitals, which aren't counted, often outweigh it.", "The isomer shift is against Ir metal, from the density at the nucleus by a straight line that is fitted to the measured shifts of 7 sites. So few sites make the known error itself unsure, and five of them are complex ions, which we calculated in salts of our own choice.", "The remaining notes are on the crystal's structure and ground state.", "In its magnetic order, a distortion strains the crystal by up to 0.6%, which is averaged out in the structure that is given."]}, "run_times": {"this_property": ["r²SCAN single point with electric field gradients (20 atoms, 528 k-points, spin-polarised): 5.8 min on 16 vCPUs (Intel Xeon).", "r²SCAN single point with electric field gradients on a coarser k-mesh as a check (20 atoms, 280 k-points, spin-polarised): 1.7 min on 16 vCPUs (Intel Xeon).", "r²SCAN single point (20 atoms, 280 k-points, spin-polarised): 1.9 min on 16 vCPUs (Intel Xeon).", "Together these used 2.5 vCPU-hours."]}}